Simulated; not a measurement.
{"formula": "Sr2CuFeO3S", "space_group": "P4/nmm", "property": "vacancy", "of": {"defect": "Fe vacancy", "charge": 0}, "method": {"name": "r²SCAN supercell, relaxed in a fixed cell", "program": "dft", "known_error": "In 25 pure metals the vacancy's energy was 0.3 eV from the measured one on average and up to 1.1 eV off, and five vacancies other than O's in compounds with a gap were 0.2 to 1.1 eV too low; no alloy or metallic compound was checked, and of magnetic compounds only two oxides, whose O vacancies were 0.3 and 0.9 eV too high."}, "notes": ["It is in an antiferromagnetic supercell of 128 atoms that repeats every 11.0 Å.", "In the compound the chemical potential of Fe is at most its element's, and wherever it is lower, the vacancy costs less by as much.", "Only the neutral defect was calculated, though in a crystal with a gap a charged one may cost less.", "The remaining notes are on the crystal's structure and ground state.", "r²SCAN can choose the wrong magnetic order, or give one to a crystal that really has none."], "caution": "Some of these results are doubtful; see the notes after them.", "values": {"formation_energy_with_its_atom_put_in_its_element_eV": 3.43, "the_same_with_no_atom_moved_eV": 6.76, "element_as": "ferromagnetic bcc Fe (space group Im-3m)", "change_of_net_moment_muB": null}, "structure": {"origin_choice": 2, "cell": {"a": 3.883, "c": 15.69}, "sites": [["Sr", "2c", 0.25, 0.25, 0.1842], ["Sr", "2c", 0.25, 0.25, 0.4118], ["Cu", "2a", 0.75, 0.25, 0], ["Fe", "2c", 0.25, 0.25, 0.6897], ["O", "2c", 0.25, 0.25, 0.5687], ["O", "4f", 0.75, 0.25, 0.2884], ["S", "2c", 0.25, 0.25, 0.9102]], "relaxed_in": "r²SCAN", "starting_structure": "a calculated one from the Materials Project"}, "ground_state": {"method": "r²SCAN", "program": "dft", "energy_above_hull_meV_per_atom": 0, "magnetic_order": "antiferromagnetic"}, "notes_on_the_results": {"notes": ["Relaxing moves the nearest atoms: 5 O by 0.19 Å outwards on average.", "It has a net moment of 3.15 μB. This cell's electrons don't divide between the spins in whole numbers, as a lone defect's would, so its moment is unsure. The crystal's gap in r²SCAN is 0.99 eV, and the vacancy leaves 3.0 holes in the valence band or near it. Electrons or holes crowd the band of so small a cell, and an estimate of that, 0.81 eV, has been taken off the energy. Even so, the vacancy's energy can lie 0.5 eV from a lone one's.", "Many real oxides, nitrides and halides trap a hole on one or two anions beside a cation's vacancy, and a functional without exact exchange tends to spread it. So such a vacancy's empty levels may lie much deeper in the gap, and nothing here shows that it is a shallow acceptor.", "A learned potential (PET-OMat) gave DFT its first guess, and found no other low minimum by pushing the atoms around this vacancy. Five further starting structures for DFT had a new bond between two of the vacancy's anions, or one anion moved into the empty site. Those gave no clearly lower form. Also relaxed: the same site from a starting structure with bonded anions, 0.52 eV higher, but 0.21 eV lower without our estimates for crowded bands (its largest move is Sr's 0.26 Å); the same site from a starting structure with an anion in the empty site, 0.57 eV higher, but 0.16 eV lower without our estimates for crowded bands (its largest move is Sr's 0.33 Å and its shortest new contact is Sr–Sr at 3.48 Å); the same site from a starting structure with bonded anions, 3.23 eV higher (its largest move is O's 1.23 Å and its shortest new contact is O–O at 1.51 Å); the same site from a starting structure with bonded anions, 3.44 eV higher.", "The remaining notes are on the crystal's structure and ground state.", "Without a U, the gap in r²SCAN of a compound with moments on an open d shell can be several times too narrow."]}, "run_times": {"this_property": ["The learned potential PET-OMat, relaxations of a supercell with a vacancy (127 atoms, 1 defect position): 2.1 min on 16 vCPUs (AMD EPYC).", "r²SCAN relaxation in a fixed cell, 7 runs (8 k-points, spin-polarised): from 2.4 min (128 atoms, 5 steps) to 12 min (127 atoms, 16 steps) on 16 vCPUs (AMD EPYC), summing to 49 min.", "r²SCAN single point, 10 runs (127 atoms, spin-polarised): from 1.8 min (8 k-points) to 12 min (36 k-points) on 16 vCPUs, summing to 46 min.", "r²SCAN single point, 2 runs (32 atoms, spin-polarised): 54 s (32 k-points) and 6.7 min (144 k-points) on 4 vCPUs.", "Together these used 27 vCPU-hours.", "Its runs, timed or not, include those on the perfect crystal, but not any shared ones behind its element's energy."]}}